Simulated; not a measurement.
{"formula": "LiFeSe4O10", "space_group": "Pnc2", "property": "refractive index and optical absorption", "method": {"name": "r²SCAN+U by independent particles, moved to HSE06's gap, without excitons, local fields, phonons or spin–orbit coupling", "program": "dft", "known_error": "We have no test on magnets, and in our tests on 54 other crystals with direct gaps over 1.2 eV, it missed the refractive index measured below the gap by 3% on average."}, "notes": ["In a magnet one shift for all transitions is crude, and those within an ion's own shell, which colour many such crystals, are missing.", "The onsets share the error of HSE06's gap. In our tests on 44 magnetic insulators of 3d metals, HSE06 missed the measured gap, mostly an edge of absorption, by 0.7 eV on average, and was usually too wide.", "The remaining notes are on the crystal's structure and ground state.", "In our tests on oxides, the gap in r²SCAN with a U missed measured ones by 0.5 eV on average, and was about as often too wide as too narrow.", "r²SCAN+U can choose the wrong magnetic order, or give one to a crystal that really has none."], "structure": {"cell": {"a": 5.992, "b": 6.807, "c": 10.336}, "sites": [["Li", "2a", 0, 0, 0], ["Fe", "2b", 0.5, 0, 0.1233], ["Se", "4c", 0.2213, 0.1305, 0.7233], ["Se", "4c", 0.2767, 0.6354, 0.913], ["O", "2a", 0, 0, 0.633], ["O", "2b", 0.5, 0, 0.4944], ["O", "4c", 0.0875, 0.2017, 0.8546], ["O", "4c", 0.2213, 0.1638, 0.1287], ["O", "4c", 0.3134, 0.6506, 0.4923], ["O", "4c", 0.398, 0.6844, 0.7691]], "relaxed_in": "r²SCAN+U (U = 2.5 eV on Fe)", "starting_structure": "a calculated one from the Materials Project"}, "values": {"refractive_index_at_long_wavelengths": 2.03, "electronic_permittivity": 4.13, "refractive_index_at_589_nm": 2.11, "refractive_index_at_589_nm_by_polarisation": {"along a": 2.06, "along b": 2.11, "along c": 2.16}, "birefringence_at_long_wavelengths": 0.094, "birefringence_at_589_nm": 0.102, "abbe_number": 17, "onset_of_direct_absorption_at_1_per_μm_eV": 3.11, "onset_above_band_gap_eV": 0.18, "onset_of_direct_absorption_at_10_per_μm_eV": 3.96, "direct_absorption_at_589_nm_per_μm": 0, "efficiency_of_an_ideal_solar_cell_0.5_μm_thick_by_direct_absorption_percent": 3.6}, "ground_state": {"method": "r²SCAN+U", "program": "dft", "energy_above_hull_meV_per_atom": 3, "magnetic_order": "antiferromagnetic"}, "notes_on_the_results": {"notes": ["Every transition is moved up by 0.83 eV, which makes the least direct gap 2.93 eV, as in HSE06. That is also its band gap.", "The transition across r²SCAN+U's least direct gap is forbidden or nearly so: its Kane energy 2|p|²/m is under 0.01 eV. The first transition at that point whose mean Kane energy is 1 eV or more lies 2.29 eV higher.", "The polarisations' onsets lie close together: their spread, from where one reaches 1 per μm to where all do, is 0.06 eV.", "Up to 10 eV, the mean ε₂, smoothed by 0.1 eV, has peaks of 1.7 at 4.3 eV, 4.2 at 5.8 eV and 4.0 at 7.6 eV.", "Sunlight (AM1.5G) offers 2.3 mA/cm² above the band gap of 2.93 eV, of which a film 500 nm thick on a mirror, with no reflection at its front, absorbs 1.5. With only the radiative loss of a perfect absorber with that gap, a film's efficiency would be 3.6%."]}, "run_times": {"this_property": ["HSE06 single point with band energies (64 atoms, 8 k-points, bands at 2 k-points, spin-polarised): 1.9 min on 32 vCPUs (AMD EPYC).", "r²SCAN+U single point with independent-particle optics (64 atoms, 48 k-points, 24-point k-mesh for the optics, 489 bands, k·p interpolation between the k-points, spin-polarised): 4.0 min on 16 vCPUs (AMD EPYC).", "r²SCAN+U single point with independent-particle optics (64 atoms, 48 k-points, 1 k-point for the optics, 109 empty bands, spin-polarised): 4.7 min on 16 vCPUs (Intel Xeon).", "Together these used 3.3 vCPU-hours."]}}